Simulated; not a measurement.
{"formula": "La2Y3Au4", "space_group": "P2_1/c", "property": "electric field gradients and quadrupole couplings", "method": {"name": "r²SCAN", "program": "dft", "known_error": "These runs use's own PAW data, which differ from the ground state's."}, "notes": ["The gradients are for atoms at rest. Vzz is the tensor's principal value of largest size. A coupling is the size of eQVzz/h, for the isotope's tabulated quadrupole moment Q (Stone, IAEA, INDC(NDS)-0833, 2021). A site's number counts its element's sites in the structure's order.", "Spin–orbit coupling is left out, which can move the gradients at and beside Au. In our tests it moved some heavy elements' by next to nothing, and Bi's in Bi₂Se₃ by over half."], "caution": "Some of these results are doubtful; see the notes after them.", "values": {"sites": {"La": {"Vzz_1e21_V_per_m2": 7.7, "asymmetry": 0.57, "isotope": "139La", "quadrupole_coupling_size_MHz": 38.3, "highest_NQR_line_MHz": 7.93}, "Y1": {"Vzz_1e21_V_per_m2": -3.46, "asymmetry": 0.51}, "Y2": {"Vzz_1e21_V_per_m2": -3.55, "asymmetry": 0.56}, "Au1": {"Vzz_1e21_V_per_m2": -25.2, "asymmetry": 0.32, "Vzz_axis": "along c", "isotope": "197Au", "quadrupole_coupling_size_MHz": 333, "highest_NQR_line_MHz": 169}, "Au2": {"Vzz_1e21_V_per_m2": -21.7, "asymmetry": 0.16, "Vzz_axis": "at 89° to its shortest bond (to Y)", "isotope": "197Au", "quadrupole_coupling_size_MHz": 288, "highest_NQR_line_MHz": 144}}}, "structure": {"cell": {"a": 7.826, "b": 7.633, "c": 8.568, "beta": 110.52}, "sites": [["La", "4e", 0.3071, 0.1708, 0.4053], ["Y", "2a", 0, 0, 0], ["Y", "4e", 0.2554, 0.6502, 0.2479], ["Au", "4e", -0.0166, 0.133, 0.6252], ["Au", "4e", 0.4013, 0.5483, 0.6179]], "relaxed_in": "r²SCAN", "starting_structure": "a calculated one from the Alexandria database"}, "ground_state": {"method": "r²SCAN", "program": "dft", "energy_above_hull_meV_per_atom": 24, "magnetic_order": "none"}, "notes_on_the_results": {"notes": ["By Löwdin's projections in the DFT code, Au1's d orbitals hold 9.56 electrons, and dxy + dx²−y² − (dxz + dyz)/2 − dz² is −0.01, with z along the axis of Vzz; Au2's d orbitals hold 9.56 electrons, and dxy + dx²−y² − (dxz + dyz)/2 − dz² is −0.01, with z along the axis of Vzz. These counts move charge from anions to cations, so they compare only between sites with like neighbours, and to about 0.03 electron. A positive imbalance makes Vzz more positive, but uneven p orbitals, which aren't counted, often outweigh it.", "The gradient at Au1 and Au2 is less sure than the known error says. Those of linear gold(I) were 11 to 38% too small, and those of square-planar gold(III) up to 1.9 mm/s off, most of all where the measured one is near zero.", "At La, Y1 and Y2, a coarser mesh of k-points may change the gradient by up to a quarter, or by 0.04 × 10²¹ V/m² where it is small."]}, "run_times": {"this_property": ["r²SCAN single point with electric field gradients (18 atoms, 420 k-points): 57 s on 16 vCPUs (Intel Xeon).", "r²SCAN single point with electric field gradients on a coarser k-mesh as a check (18 atoms, 192 k-points): 6.8 min on 4 vCPUs (Intel Xeon).", "r²SCAN single point (18 atoms, 192 k-points): 42 s on 16 vCPUs (AMD EPYC).", "Together these used 53 vCPU-minutes."]}}